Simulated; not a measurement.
{"formula": "Na3CrO4", "space_group": "P2_1", "property": "electric field gradients and quadrupole couplings", "method": {"name": "r²SCAN+U (U = 1 eV on Cr)", "program": "dft", "known_error": "In our tests on 74 crystals, none a known magnet or with a U, 83 quadrupole couplings lay typically 10% from the measured ones, but small ones can be far off, and in four salts with nearly degenerate d orbitals Fe's Mössbauer splittings were mostly 1.6 to 3 times too large."}, "notes": ["The gradients are for atoms at rest. Vzz is the tensor's principal value of largest size. A coupling is the size of eQVzz/h, for the isotope's tabulated quadrupole moment Q (Stone, IAEA, INDC(NDS)-0833, 2021). A site's number counts its element's sites in the structure's order.", "The gradients are those of the magnetic state, whose order, uneven filling of the orbitals or slight distortion can give a site a gradient or an asymmetry that the structure's symmetry forbids. Where it makes a site's atoms differ, the largest is given. An NQR line leaves out the hyperfine field of that order, which would split it.", "The remaining notes are on the crystal's structure and ground state.", "r²SCAN+U can choose the wrong magnetic order, or give one to a crystal that really has none.", "With a U, an order of the d orbitals can distort a crystal far more than it really does."], "caution": "Some of these results are doubtful; see the notes after them.", "values": {"sites": {"Na1": {"Vzz_1e21_V_per_m2": 0.63, "asymmetry": 0.8, "Vzz_axis": "at 62° to its shortest bond (to O)", "isotope": "23Na", "quadrupole_coupling_size_MHz": 1.58, "highest_NQR_line_MHz": 0.87}, "Na2": {"Vzz_1e21_V_per_m2": -0.43, "asymmetry": 0.73, "Vzz_axis": "at 61° to its shortest bond (to O)", "isotope": "23Na", "quadrupole_coupling_size_MHz": 1.08, "highest_NQR_line_MHz": 0.586}, "Na3": {"Vzz_1e21_V_per_m2": 0.35, "asymmetry": 0.91, "Vzz_axis": "at 89° to its shortest bond (to O)", "isotope": "23Na", "quadrupole_coupling_size_MHz": 0.871, "highest_NQR_line_MHz": 0.492}, "Cr": {"Vzz_1e21_V_per_m2": 9.09, "asymmetry": 0.58, "isotope": "53Cr", "quadrupole_coupling_size_MHz": 33.0, "highest_NQR_line_MHz": 17.4}, "O1": {"Vzz_1e21_V_per_m2": 4.31, "asymmetry": 0.98, "isotope": "17O", "quadrupole_coupling_size_MHz": 2.67, "highest_NQR_line_MHz": 0.708}, "O2": {"Vzz_1e21_V_per_m2": 4.56, "asymmetry": 0.97, "isotope": "17O", "quadrupole_coupling_size_MHz": 2.82, "highest_NQR_line_MHz": 0.75}, "O3": {"Vzz_1e21_V_per_m2": -4.37, "asymmetry": 0.97, "isotope": "17O", "quadrupole_coupling_size_MHz": 2.7, "highest_NQR_line_MHz": 0.719}, "O4": {"Vzz_1e21_V_per_m2": -4.31, "asymmetry": 0.96, "isotope": "17O", "quadrupole_coupling_size_MHz": 2.67, "highest_NQR_line_MHz": 0.711}}}, "structure": {"cell": {"a": 6.038, "b": 5.484, "c": 7.052, "beta": 90.12}, "sites": [["Na", "2a", 0.1493, 0, 0.2502], ["Na", "2a", 0.3256, 0.4939, 0.4918], ["Na", "2a", 0.3288, 0.4976, 0.0053], ["Cr", "2a", 0.1772, 0.9843, 0.7498], ["O", "2a", 0.0915, 0.5806, 0.2474], ["O", "2a", 0.1901, 0.6754, 0.7474], ["O", "2a", 0.3035, 0.084, 0.9526], ["O", "2a", 0.3071, 0.0806, 0.5484]], "relaxed_in": "r²SCAN+U (U = 1 eV on Cr)", "starting_structure": "a calculated one from the Alexandria database"}, "ground_state": {"method": "r²SCAN+U", "program": "dft", "energy_above_hull_meV_per_atom": 0, "magnetic_order": "ferromagnetic", "kind_of_order_is_decided_in_this_method": false}, "notes_on_the_results": {"notes": ["Where the asymmetry is near 1, Vzz's sign and axis say little.", "The remaining notes are on the crystal's structure and ground state.", "The crystal's structure is within 0.1 Å of space group Pmn2_1.", "The crystal's relaxation began in space group Pmn2_1 with 16 atoms in the primitive cell, and didn't keep that symmetry.", "The magnetic order is undecided, since the lowest states are too close to rank with confidence.", "The electrons with a U may settle in several states, and this is the lowest that a search found in this cell.", "In our tests on oxides of tetravalent or pentavalent Cr, so narrow a gap in r²SCAN with a U was typically a quarter of HSE06's. So it may be several times too narrow, though the only one that we could set against measurement was too wide."]}, "run_times": {"this_property": ["r²SCAN+U single point with electric field gradients (16 atoms, 160 k-points, spin-polarised): 71 s on 16 vCPUs (Intel Xeon)."]}}